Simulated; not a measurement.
{"formula": "KAu(IO3)4", "space_group": "P1", "property": "lattice thermal conductivity", "of": {"temperature_K": 300}, "method": {"name": "the phonons' Boltzmann equation with three-phonon, four-phonon and isotope scattering, and wave-like tunnelling between branches, on forces from r²SCAN", "program": "The DFT code, phono3py 4.13 and FourPhonon 1.3, with our own scripts for the force constants", "known_error": "In our test of r²SCAN near 300 K on 7 crystals with such strongly damped phonons, it was typically a factor of 1.4 from the measured value, and mostly too low."}, "notes": ["The crystal is taken as perfectly ordered, and any mixing of its elements on one kind of site, as in a solid solution, would usually lower the conductivity, and greatly if their masses differ widely.", "The conductivity is a mean over directions, for the perfect lattice as it is at 0 K, whether or not that survives to this temperature.", "The force constants were fitted to the forces in 296 randomly displaced supercells, with Born charges found by perturbation theory with r²SCAN.", "The strongest bonds set the cubic forces' share, which says little of a loosely held atom.", "The carriers' medians are weighted by the heat that each mode carries, and that of the free path needn't be the product of the other two. These medians follow whichever modes still carry the heat, so more scattering can raise them.", "The carriers' speed along a direction is only its part that way, and the figures that name no direction are of the mean.", "Branches are counted from the lowest at each wavevector.", "The phonons' mesh has 441 wavevectors, and a listed mode's share of the heat is that of all its equivalent wavevectors together. The modes nearest Γ also stand for the longer waves that the mesh misses, so their shares, and those of the lowest frequencies, depend on the mesh. The four-phonon rates are sampled at random, so the lifetime and share of a mode that is scattered mostly that way can be far off.", "Tunnelling between branches is in the conductivity, and is left out of the shares of the heat and of the medians.", "An element's sites are numbered in the order in which the structure lists them.", "Wavevectors q are in the reciprocal axes of the conventional cell.", "The values leave out spin–orbit coupling.", "The remaining notes are on the crystal's structure and ground state.", "In our tests on compounds of Rh, Ir, Pd, Pt or Au with oxygen or a halogen, the gap in r²SCAN was typically 30 to 50% narrower than HSE06's, which may itself be too wide."], "caution": "Some of these results are doubtful; see the notes after them.", "values": {"conductivity_W_per_m_K": 0.78, "conductivity_by_axis_W_per_m_K": {"a": 0.42, "b": 0.78, "c": 1.1}, "principal_conductivities_W_per_m_K": [0.41, 0.85, 1.1], "isotopically_pure_conductivity_W_per_m_K": 0.79, "conductivity_in_100_nm_grains_W_per_m_K": 0.7, "conductivity_by_axis_within_one_100_nm_grain_W_per_m_K": {"a": 0.38, "b": 0.7, "c": 0.96}, "frequency_below_which_heat_is_carried_in_100_nm_grains_cm-1": {"50%": 31, "90%": 182}, "percent_of_heat_by_the_lowest_three_branches_in_100_nm_grains": 74, "lattice_thermal_diffusivity_mm2_per_s": 0.4, "isochoric_heat_capacity_MJ_per_m3_K": 1.95, "heat_carriers": {"median_free_path_nm": 11, "median_speed_km_per_s": 1.6, "median_lifetime_ps": 6.2, "percent_of_heat_capacity_that_carries_half_the_heat": 0.65}, "heat_carriers_along_the_best_direction": {"median_speed_km_per_s": 1.5, "median_lifetime_ps": 5.7, "percent_of_heat_capacity_that_carries_half_the_heat": 0.44}, "heat_carriers_along_the_worst_direction": {"median_speed_km_per_s": 0.89, "median_lifetime_ps": 6.7, "percent_of_heat_capacity_that_carries_half_the_heat": 0.38}, "frequency_below_which_heat_is_carried_cm-1": {"50%": 27, "90%": 149}, "percent_of_heat_by_frequency_cm-1": {"0 to 50": 78, "50 to 100": 8, "100 to 150": 4, "150 to 200": 2, "200 to 250": 1, "250 to 300": 1, "300 to 350": 2, "over 350": 4}, "percent_of_heat_by_branch": {"1": 23, "2": 28, "3": 28, "4": 1, "5": 2, "6": 1, "7 to 54": 17}, "modes_that_carry_the_most_heat": [{"branch": 3, "at": "q = (0, 0, 1/7)", "equivalent_wavevectors": 2, "frequency_cm-1": 24, "speed_km_per_s": 3.8, "lifetime_ps": 12, "percent_of_heat": 3.1}, {"branch": 3, "at": "q = (1/9, −1/7, 0)", "equivalent_wavevectors": 2, "frequency_cm-1": 20, "speed_km_per_s": 2.6, "lifetime_ps": 17, "percent_of_heat": 2.5}, {"branch": 3, "at": "q = (1/9, 0, 0)", "equivalent_wavevectors": 2, "frequency_cm-1": 18, "speed_km_per_s": 2.4, "lifetime_ps": 19, "percent_of_heat": 2.4}, {"branch": 2, "at": "q = (0, 0, 1/7)", "equivalent_wavevectors": 2, "frequency_cm-1": 14, "speed_km_per_s": 2.1, "lifetime_ps": 28, "percent_of_heat": 2.3}, {"branch": 3, "at": "q = (1/9, 0, −1/7)", "equivalent_wavevectors": 2, "frequency_cm-1": 26, "speed_km_per_s": 3.6, "lifetime_ps": 9.1, "percent_of_heat": 2.2}, {"branch": 3, "at": "q = (0, 1/7, −1/7)", "equivalent_wavevectors": 2, "frequency_cm-1": 27, "speed_km_per_s": 3.3, "lifetime_ps": 9.6, "percent_of_heat": 2.1}, {"branch": 2, "at": "q = (0, 1/7, 0)", "equivalent_wavevectors": 2, "frequency_cm-1": 15, "speed_km_per_s": 2.0, "lifetime_ps": 23, "percent_of_heat": 2.0}, {"branch": 3, "at": "q = (0, 1/7, 0)", "equivalent_wavevectors": 2, "frequency_cm-1": 23, "speed_km_per_s": 3.0, "lifetime_ps": 9.1, "percent_of_heat": 1.7}], "heat_capacity_weighted_anharmonic_linewidth_percent_of_frequency": 4.3, "cubic_forces_at_classical_thermal_displacements_percent_of_harmonic": 16, "four_phonon_percent_of_heat_carrying_phonons_scattering": 18, "tunnelling_percent_of_conductivity": 29}, "structure": {"cell": {"a": 5.745, "b": 7.258, "c": 8.151, "alpha": 105.17, "beta": 93.59, "gamma": 112.18}, "sites": [["K", "1a", 0.0011, 0.0013, 0.0015], ["Au", "1a", 0.223, 0.9982, 0.4874], ["I", "1a", 0.3102, 0.6874, 0.699], ["I", "1a", 0.3171, 0.6434, 0.1785], ["I", "1a", 0.6206, 0.3458, 0.8588], ["I", "1a", 0.6921, 0.3085, 0.3505], ["O", "1a", 0.0327, 0.4028, 0.1152], ["O", "1a", 0.075, 0.7651, 0.5874], ["O", "1a", 0.1213, 0.8012, 0.2496], ["O", "1a", 0.1604, 0.6825, 0.8866], ["O", "1a", 0.2918, 0.2016, 0.7205], ["O", "1a", 0.3491, 0.231, 0.3839], ["O", "1a", 0.4494, 0.6528, 0.388], ["O", "1a", 0.4902, 0.3293, 0.0536], ["O", "1a", 0.5697, 0.9425, 0.7758], ["O", "1a", 0.6293, 0.5988, 0.8675], ["O", "1a", 0.6758, 0.0567, 0.2336], ["O", "1a", 0.8312, 0.3303, 0.564]], "relaxed_in": "r²SCAN", "starting_structure": "a calculated one from the Materials Project"}, "ground_state": {"method": "r²SCAN", "program": "dft", "energy_above_hull_meV_per_atom": 0, "magnetic_order": "none"}, "notes_on_the_results": {"notes": ["The direction of the lowest principal value lies 7° from a.", "The conductivity would be 17% higher without four-phonon scattering, and unchanged in the relaxation-time approximation.", "Our own correction for the longest sound waves, which phono3py's mesh samples poorly, gives 12% of the conductivity.", "The grains' walls are taken to scatter every phonon. The conductivity in grains includes 0.23 W/(m K) of tunnelling, which was calculated again with the walls' scattering added to the modes' widths. The values by axis within one grain include tunnelling.", "Tunnelling isn't calculated again for the mean values without four-phonon scattering and with one isotope of each element, but is held at 0.23 W/(m K).", "By the fitted force constants, the lowest optical mode at Γ is 53 cm⁻¹, with 62% of its kinetic energy on I (21% on I3 and 17% on I2) and 34% on O; and the lowest mode of the waves that double the cell, at q = (0, 0, 1/2), is 31 cm⁻¹, moving the atoms mostly along a, with 58% of its kinetic energy on I (20% on I2 and 19% on I4) and 25% on O. Under 40 cm⁻¹ the fit can be off by tens of cm⁻¹, and can hide a weak instability. A mode can be low because its atoms are heavy, so these shares needn't show which atom is held most loosely.", "At 300 K its phonons are strongly damped. Heat then also shifts their frequencies, which is left out, and can change the value by a third or more.", "A separate calculation of its harmonic spectrum, by frozen waves, found no imaginary mode at its own wavevectors."]}, "run_times": {"this_property": ["Drawing of randomly displaced supercells: 4 s on 4 vCPUs (Intel Xeon).", "r²SCAN single point, 262 runs: from 7 s (72 atoms, 4 k-points) to 43 s (90 atoms, 6 k-points) on 16 vCPUs, summing to 76 min.", "r²SCAN single point, 38 runs (54 atoms): from 16 s to 32 s (both of those: 4 k-points) on 4 vCPUs (Intel Xeon), summing to 15 min.", "r²SCAN DFPT permittivity and Born charges with their ground state (18 atoms, 60 k-points, further k-points of its own for the field's response): 20 s on 16 vCPUs (AMD EPYC).", "phono3py and FourPhonon, phonon Boltzmann transport with three-phonon scattering and randomly sampled four-phonon processes, after a fit of force constants to given forces (18 atoms, 441 three-phonon q-points): 32 min on 32 vCPUs (AMD EPYC).", "Together these used 38 vCPU-hours."]}}